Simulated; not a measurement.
{"formula": "Co2Ir", "space_group": "C2/m", "property": "Bader charges", "method": {"name": "r²SCAN, with Bader's analysis of the density", "program": "our DFT code", "known_error": "In our tests on over 100 crystals, our DFT code's and VASP's mean charges of an element differed by 0.01 e in the median, and by about 0.3 e at most, in perchlorates, where our DFT code's match a calculation with all the electrons."}, "notes": ["Sites are numbered by element in the order of the structure's list, and are given only where an element's atoms differ by 0.05 e or more.", "A Bader charge is not an oxidation state: in a salt it's usually smaller, and in an alloy it also counts how the atoms share the space.", "Our own script averages the atoms' charges, and gives any maximum of the density on a bond between two like atoms of a non-metal or metalloid to those atoms.", "Electrons between the atoms, as in an electride, count as an atom's unless the density has a maximum there.", "The values leave out spin–orbit coupling.", "The remaining notes are on the crystal's structure and ground state.", "r²SCAN puts the magnetic metals Cr, Fe and Co too low in energy beside many of their compounds, so one that has been made can seem unstable, most of all where that element is among its competing phases.", "The magnetic orders were compared without spin–orbit coupling, which is strong on Ir, and can change which is lowest.", "r²SCAN can give a metal moments that are too large, or that the real one lacks, and can choose the wrong order."], "caution": "The crystal's structure or ground state is in some doubt; see the notes after the results.", "structure": {"cell": {"a": 8.138, "b": 3.68, "c": 5.185, "beta": 107.5}, "sites": [["Co", "2a", 0, 0, 0], ["Co", "2c", 0, 0, 0.5], ["Co", "4i", 0.3322, 0, 0.1625], ["Ir", "4i", 0.3375, 0, 0.6769]], "relaxed_in": "r²SCAN", "starting_structure": "a calculated one from the Alexandria database"}, "values": {"mean_charges_e": {"Co": 0.34, "Ir": -0.68}, "charges_of_unlike_sites_e": {"Co1": 0.27, "Co2": 0.4, "Co3": 0.35}, "mean_basin_volumes_Å3": {"Co": 10.2, "Ir": 16.6}}, "ground_state": {"method": "r²SCAN", "program": "our DFT code", "energy_above_hull_meV_per_atom": 51, "magnetic_order": "ferromagnetic"}, "notes_on_the_results": {"notes": ["The remaining notes are on the crystal's structure and ground state.", "Another structure of this formula, one from Alexandria in space group Cm, lies 30 meV per atom below the crystal."]}, "run_times": {"this_property": ["Our DFT code, r²SCAN single point with Bader charges (6 atoms, 1,280 k-points, spin-polarised): 65 s on 16 vCPUs (AMD EPYC)."]}}